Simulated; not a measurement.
{"formula": "BaZrAs2", "space_group": "R-3m", "property": "plasma frequency and Fermi velocity", "method": {"name": "r²SCAN+rVV10", "program": "The DFT code and BoltzTraP2 26.3.1", "known_error": "In our tests on 28 metals, its plasma frequencies missed the measured ones by 13% in the median and were mostly too high, most of all in the magnets Fe and FeSn, at 1.7 and 2.6 times the measured."}, "notes": ["BoltzTraP2 interpolated the bands from 213 irreducible k-points. The sums over the Fermi surface are at 300 K, without spin–orbit coupling. The plasma frequency is Drude's, unscreened. All electrons are taken to have one mean free path λ, which isn't calculated. Correlations that make electrons heavier are left out."], "values": {"plasma_frequency_eV": 1.96, "rms_fermi_velocity_1e5_m_per_s": 5.58, "resistivity_times_mean_free_path_1e-16_ohm_m2": 72.5, "lowest_plasma_frequency_eV": 1.8, "highest_plasma_frequency_eV": 2.04, "resistivity_times_mean_free_path_along_best_axis_1e-16_ohm_m2": 67.4, "resistivity_times_mean_free_path_along_worst_axis_1e-16_ohm_m2": 85.5}, "structure": {"cell": {"a": 4.084, "c": 22.149}, "sites": [["Ba", "3a", 0, 0, 0], ["Zr", "3b", 0, 0, 0.5], ["As", "6c", 0, 0, 0.2334]], "relaxed_in": "r²SCAN+rVV10", "starting_structure": "a calculated one from the Alexandria database"}, "ground_state": {"method": "r²SCAN+rVV10", "program": "dft", "energy_above_hull_meV_per_atom": 0, "magnetic_order": "none"}, "notes_on_the_results": {"notes": ["The plasma frequency is 2.04 eV in the ab plane and 1.80 along c, with a root mean square of 1.96. On their own k-mesh, these sums have 0.13 states per eV and atom at the Fermi level.", "The resistivity times λ is 67.4 × 10⁻¹⁶ Ω m² in the ab plane and 85.5 along c, with a harmonic mean of 72.5."]}, "run_times": {"this_property": ["r²SCAN+rVV10 single point with band energies, 2 runs (4 atoms, 500 k-points): 12 s (bands at 98 k-points) and 12 s (bands at 213 k-points) on 4 vCPUs (AMD EPYC).", "r²SCAN+rVV10 single point with band energies (4 atoms, 500 k-points, bands at 320 k-points): 6 s on 16 vCPUs (AMD EPYC).", "BoltzTraP2, band interpolation and Boltzmann transport, 2 runs (4 atoms, 4 bands): 4 s (98 irreducible k-points) and 5 s (213 irreducible k-points) on 4 vCPUs (AMD EPYC).", "Together these used 3.8 vCPU-minutes."]}}